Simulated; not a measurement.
{"formula": "ScNi7", "space_group": "P-6m2", "property": "plasma frequency and Fermi velocity", "method": {"name": "r²SCAN", "program": "The DFT code and BoltzTraP2 26.3.1", "known_error": "In our tests on 28 metals, its plasma frequencies missed the measured ones by 13% in the median and were mostly too high, most of all in the magnets Fe and FeSn, at 1.7 and 2.6 times the measured."}, "notes": ["BoltzTraP2 interpolated the bands from 444 irreducible k-points. The sums over the Fermi surface are at 300 K, without spin–orbit coupling. The plasma frequency is Drude's, unscreened. All electrons are taken to have one mean free path λ, which isn't calculated. Correlations that make electrons heavier are left out.", "These are the figures of the magnetic order that is given, and can change much with that order.", "The remaining notes are on the crystal's structure and ground state.", "r²SCAN can give a metal moments that are too large, or that the real one lacks, and can choose the wrong order."], "structure": {"cell": {"a": 5.084, "c": 4.102}, "sites": [["Sc", "1a", 0, 0, 0], ["Ni", "1d", "1/3", "2/3", 0.5], ["Ni", "3j", 0.4979, 0.5021, 0], ["Ni", "3k", 0.8226, 0.1774, 0.5]], "relaxed_in": "r²SCAN", "starting_structure": "a calculated one from the Alexandria database"}, "values": {"plasma_frequency_eV": 3.7, "rms_fermi_velocity_1e5_m_per_s": 2.13, "resistivity_times_mean_free_path_1e-16_ohm_m2": 9.81, "lowest_plasma_frequency_eV": 3.29, "highest_plasma_frequency_eV": 4.41, "resistivity_times_mean_free_path_along_best_axis_1e-16_ohm_m2": 6.35, "resistivity_times_mean_free_path_along_worst_axis_1e-16_ohm_m2": 13.5, "spin_polarisation_of_current_percent": 21}, "ground_state": {"method": "r²SCAN", "program": "dft", "energy_above_hull_meV_per_atom": 106, "magnetic_order": "ferromagnetic"}, "notes_on_the_results": {"notes": ["The plasma frequency is 3.29 eV in the ab plane and 4.41 along c, with a root mean square of 3.70.", "The resistivity times λ is 13.5 × 10⁻¹⁶ Ω m² in the ab plane and 6.35 along c, with a harmonic mean of 9.81.", "The mean plasma frequency is 2.88 eV for the majority spin and 2.32 eV for the minority spin, which add in squares. In these sums the two spins have 0.14 and 1.17 states per eV and atom, with root-mean-square velocities of 5.03 and 1.42 × 10⁵ m/s. With one relaxation time, the current's spin polarisation is 21%, in favour of the majority spin."]}, "run_times": {"this_property": ["r²SCAN single point with band energies, 5 runs (8 atoms, 1,200 k-points, spin-polarised): from 31 s (bands at 189 k-points) to 70 s (bands at 444 k-points) on 16 vCPUs (Intel Xeon), summing to 3.9 min.", "BoltzTraP2, band interpolation and Boltzmann transport, 3 runs (8 atoms): from 10 s (15 bands, 72 irreducible k-points) to 10 s (16 bands, 444 irreducible k-points) on 4 vCPUs (Intel Xeon), summing to 30 s.", "Together these used 64 vCPU-minutes."]}}